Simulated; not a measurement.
{"formula": "ScIn", "space_group": "P4/mmm", "property": "plasma frequency and Fermi velocity", "method": {"name": "r²SCAN", "program": "The DFT code and BoltzTraP2 26.3.1", "known_error": "In our tests on 28 metals, its plasma frequencies missed the measured ones by 13% in the median and were mostly too high, most of all in the magnets Fe and FeSn, at 1.7 and 2.6 times the measured."}, "notes": ["BoltzTraP2 interpolated the bands from 528 irreducible k-points. The sums over the Fermi surface are at 300 K, without spin–orbit coupling. The plasma frequency is Drude's, unscreened. All electrons are taken to have one mean free path λ, which isn't calculated. Correlations that make electrons heavier are left out.", "These are the figures of the magnetic order that is given, and can change much with that order."], "caution": "The crystal's structure or ground state is in some doubt; see the notes after the results.", "values": {"plasma_frequency_eV": 3.97, "rms_fermi_velocity_1e5_m_per_s": 4.93, "resistivity_times_mean_free_path_1e-16_ohm_m2": 17.3, "lowest_plasma_frequency_eV": 3.8, "highest_plasma_frequency_eV": 4.05, "resistivity_times_mean_free_path_along_best_axis_1e-16_ohm_m2": 16.6, "resistivity_times_mean_free_path_along_worst_axis_1e-16_ohm_m2": 18.9}, "structure": {"cell": {"a": 3.197, "c": 4.359}, "sites": [["Sc", "1a", 0, 0, 0], ["In", "1d", 0.5, 0.5, 0.5]], "relaxed_in": "r²SCAN", "starting_structure": "a calculated one from the Open Quantum Materials Database"}, "ground_state": {"method": "r²SCAN", "program": "dft", "energy_above_hull_meV_per_atom": 0, "magnetic_order": "antiferromagnetic"}, "notes_on_the_results": {"notes": ["The plasma frequency is 4.05 eV in the ab plane and 3.80 along c, with a root mean square of 3.97. On their own k-mesh, these sums have 0.55 states per eV and atom at the Fermi level.", "The resistivity times λ is 16.6 × 10⁻¹⁶ Ω m² in the ab plane and 18.9 along c, with a harmonic mean of 17.3.", "The remaining notes are on the crystal's structure and ground state.", "The crystal's relaxation began in space group Pm-3m with 2 atoms in the primitive cell, and didn't keep that symmetry.", "Learned potentials relaxed some other structures of this formula and put them higher, and DFT didn't calculate them, so one may still be lower.", "Only some starts reach its moments, and DFT often gives such a metal moments that the real one lacks, so this one's may not be real.", "Against the structure on which the magnetic orders were first compared, the lowest one's relaxation strains the crystal by up to 20.6%."]}, "run_times": {"this_property": ["r²SCAN single point with band energies, 5 runs (4 atoms, 2,744 k-points, spin-polarised): from 6 s (bands at 216 k-points) to 27 s (bands at 320 k-points) on 16 vCPUs, summing to 72 s.", "BoltzTraP2, band interpolation and Boltzmann transport, 3 runs (4 atoms, 8 bands): from 19 s (93 irreducible k-points) to 22 s (528 irreducible k-points) on 4 vCPUs (AMD EPYC), summing to 60 s.", "Together these used 23 vCPU-minutes."]}}